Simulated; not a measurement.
{"series": "dissociative adsorption, as the reaction changes (crystal: Si; face: (001)-2×1; cover of the other sites: none; strain: strained by −3.0% in its plane; at the two atoms of one dimer (bare Si and bare Si))", "what_changes": "the reaction", "about": "These values are gathered from the members' own records, and the series may have further members that aren't given here. A pair of members is compared in the methods that have both. The methods disagree on it if two put it in opposite orders, each by more than any stated margin, and it's otherwise too close to tell if one is within that margin. Signs are counted likewise. A percentage is null where the mean size is within the margin. Agreement between methods doesn't show that they're right.", "quantities": [{"quantity": "the barrier from the lowest earlier minimum on the surface to the saddle, in eV", "methods_and_checks": ["Plane-wave PAW DFT on slabs in the DFT code, with no zero-point terms. A learned potential proposed the structures, r²SCAN+rVV10 converged them, and any other method is a single point on those. This sort of step missed our check against measurements. Against 3 measured activation energies of hydrides' and HCl's sticking on Si(001) and Ge(001), with zero-point terms added and the lowest of our mechanisms for each, r²SCAN+rVV10 was off by 0.33 eV on average (98% of their mean size), and too low in each. On the same structures the error was 0.26 eV (77%) in HSE06-D3(BJ), 0.21 eV (62%) in rev-vdW-DF2, 0.19 eV (57%) in RPBE. An apparent activation energy of sticking is only a rough measure of the saddle's energy from the gas. RPBE has no dispersion term, so can put a state that dispersion binds, as it does a large adsorbed molecule, far too high. The methods' agreement is therefore also counted without it."], "members": [{"member": "AsH₃(g) → AsH₂* + H*", "r²SCAN+rVV10": 0.64, "HSE06-D3(BJ)": 0.73, "rev-vdW-DF2": 0.61, "RPBE": 0.58}, {"member": "BH₃(g) → BH₂* + H*", "note": "Its own record lists a doubt. In its lowest product a fragment is also bonded to a further atom of the surface, and other members may have missed such a form.", "r²SCAN+rVV10": 0.08, "HSE06-D3(BJ)": 0.08, "rev-vdW-DF2": 0.07, "RPBE": 0.08}, {"member": "GeH₄(g) → GeH₃* + H*", "r²SCAN+rVV10": 0.39, "HSE06-D3(BJ)": 0.41, "rev-vdW-DF2": 0.42, "RPBE": 0.42}, {"member": "PH₃(g) → PH₂* + H*", "r²SCAN+rVV10": 0.78, "HSE06-D3(BJ)": 0.89, "rev-vdW-DF2": 0.75, "RPBE": 0.72}, {"member": "SiH₂Cl₂(g) → SiHCl₂* + H*", "note": "Its own record lists a doubt.", "r²SCAN+rVV10": 0.25, "HSE06-D3(BJ)": 0.3, "rev-vdW-DF2": 0.35, "RPBE": 0.25}, {"member": "SiH₃CH₃(g) → SiH₂CH₃* + H*", "r²SCAN+rVV10": 0.32, "HSE06-D3(BJ)": 0.37, "rev-vdW-DF2": 0.39, "RPBE": 0.38}, {"member": "SiH₄(g) → SiH₃* + H*", "r²SCAN+rVV10": 0.3, "HSE06-D3(BJ)": 0.34, "rev-vdW-DF2": 0.38, "RPBE": 0.35}, {"member": "Si₂H₆(g) → Si₂H₅* + H*", "r²SCAN+rVV10": 0.18, "HSE06-D3(BJ)": 0.22, "rev-vdW-DF2": 0.28, "RPBE": 0.25}], "agreement": {"margin": 0.03, "all methods but RPBE": {"on_each_member's_sign": {"agree": 8, "disagree": 0}, "on_each_pair's_order": {"agree": 25, "disagree": 0, "too_close_to_tell": 3}}, "all methods": {"on_each_member's_sign": {"agree": 8, "disagree": 0}, "on_each_pair's_order": {"agree": 24, "disagree": 0, "too_close_to_tell": 4}}, "HSE06-D3(BJ) against r²SCAN+rVV10": {"on_each_member's_sign": {"agree": 8, "disagree": 0}, "on_each_pair's_order": {"agree": 27, "disagree": 0, "too_close_to_tell": 1}, "mean_difference": 0.05, "mean_absolute_difference_as_percent_of_the_mean_size": 13.6, "mean_absolute_difference_in_changes_between_members_as_percent_of_their_mean_size": 15.2}, "rev-vdW-DF2 against r²SCAN+rVV10": {"on_each_member's_sign": {"agree": 8, "disagree": 0}, "on_each_pair's_order": {"agree": 25, "disagree": 0, "too_close_to_tell": 3}, "mean_difference": 0.0387, "mean_absolute_difference_as_percent_of_the_mean_size": 15.3, "mean_absolute_difference_in_changes_between_members_as_percent_of_their_mean_size": 24.5}, "RPBE against r²SCAN+rVV10": {"on_each_member's_sign": {"agree": 8, "disagree": 0}, "on_each_pair's_order": {"agree": 26, "disagree": 0, "too_close_to_tell": 2}, "mean_difference": 0.0112, "mean_absolute_difference_as_percent_of_the_mean_size": 11.2, "mean_absolute_difference_in_changes_between_members_as_percent_of_their_mean_size": 22.1}}}, {"quantity": "the largest rise on the whole way from the reactants to the products, any desorption included, in eV", "methods_and_checks": ["Plane-wave PAW DFT on slabs in the DFT code, with no zero-point terms. A learned potential proposed the structures, r²SCAN+rVV10 converged them, and any other method is a single point on those. This sort of step missed our check against measurements. Against 3 measured activation energies of hydrides' and HCl's sticking on Si(001) and Ge(001), with zero-point terms added and the lowest of our mechanisms for each, r²SCAN+rVV10 was off by 0.33 eV on average (98% of their mean size), and too low in each. On the same structures the error was 0.26 eV (77%) in HSE06-D3(BJ), 0.21 eV (62%) in rev-vdW-DF2, 0.19 eV (57%) in RPBE. An apparent activation energy of sticking is only a rough measure of the saddle's energy from the gas. RPBE has no dispersion term, so can put a state that dispersion binds, as it does a large adsorbed molecule, far too high. The methods' agreement is therefore also counted without it."], "members": [{"member": "AsH₃(g) → AsH₂* + H*", "r²SCAN+rVV10": 0.64, "HSE06-D3(BJ)": 0.73, "rev-vdW-DF2": 0.61, "RPBE": 0.58}, {"member": "BH₃(g) → BH₂* + H*", "note": "Its own record lists a doubt. In its lowest product a fragment is also bonded to a further atom of the surface, and other members may have missed such a form.", "r²SCAN+rVV10": 0.08, "HSE06-D3(BJ)": 0.08, "rev-vdW-DF2": 0.07, "RPBE": 0.08}, {"member": "GeH₄(g) → GeH₃* + H*", "r²SCAN+rVV10": 0.39, "HSE06-D3(BJ)": 0.41, "rev-vdW-DF2": 0.42, "RPBE": 0.42}, {"member": "PH₃(g) → PH₂* + H*", "r²SCAN+rVV10": 0.78, "HSE06-D3(BJ)": 0.89, "rev-vdW-DF2": 0.75, "RPBE": 0.72}, {"member": "SiH₂Cl₂(g) → SiHCl₂* + H*", "note": "Its own record lists a doubt.", "r²SCAN+rVV10": 0.25, "HSE06-D3(BJ)": 0.3, "rev-vdW-DF2": 0.35, "RPBE": 0.44}, {"member": "SiH₃CH₃(g) → SiH₂CH₃* + H*", "r²SCAN+rVV10": 0.32, "HSE06-D3(BJ)": 0.37, "rev-vdW-DF2": 0.39, "RPBE": 0.38}, {"member": "SiH₄(g) → SiH₃* + H*", "r²SCAN+rVV10": 0.3, "HSE06-D3(BJ)": 0.34, "rev-vdW-DF2": 0.38, "RPBE": 0.35}, {"member": "Si₂H₆(g) → Si₂H₅* + H*", "r²SCAN+rVV10": 0.18, "HSE06-D3(BJ)": 0.22, "rev-vdW-DF2": 0.28, "RPBE": 0.37}], "agreement": {"margin": 0.03, "all methods but RPBE": {"on_each_member's_sign": {"agree": 8, "disagree": 0}, "on_each_pair's_order": {"agree": 25, "disagree": 0, "too_close_to_tell": 3}}, "all methods": {"on_each_member's_sign": {"agree": 8, "disagree": 0}, "on_each_pair's_order": {"agree": 21, "disagree": 2, "too_close_to_tell": 5}}, "HSE06-D3(BJ) against r²SCAN+rVV10": {"on_each_member's_sign": {"agree": 8, "disagree": 0}, "on_each_pair's_order": {"agree": 27, "disagree": 0, "too_close_to_tell": 1}, "mean_difference": 0.05, "mean_absolute_difference_as_percent_of_the_mean_size": 13.6, "mean_absolute_difference_in_changes_between_members_as_percent_of_their_mean_size": 15.2}, "rev-vdW-DF2 against r²SCAN+rVV10": {"on_each_member's_sign": {"agree": 8, "disagree": 0}, "on_each_pair's_order": {"agree": 25, "disagree": 0, "too_close_to_tell": 3}, "mean_difference": 0.0387, "mean_absolute_difference_as_percent_of_the_mean_size": 15.3, "mean_absolute_difference_in_changes_between_members_as_percent_of_their_mean_size": 24.5}, "RPBE against r²SCAN+rVV10": {"on_each_member's_sign": {"agree": 8, "disagree": 0}, "on_each_pair's_order": {"agree": 22, "disagree": 2, "too_close_to_tell": 4}, "mean_difference": 0.05, "mean_absolute_difference_as_percent_of_the_mean_size": 21.8, "mean_absolute_difference_in_changes_between_members_as_percent_of_their_mean_size": 41.9}}}, {"quantity": "the saddle's energy from the gas, in eV", "methods_and_checks": ["Plane-wave PAW DFT on slabs in the DFT code, with no zero-point terms. A learned potential proposed the structures, r²SCAN+rVV10 converged them, and any other method is a single point on those. This sort of step missed our check against measurements. Against 3 measured activation energies of hydrides' and HCl's sticking on Si(001) and Ge(001), with zero-point terms added and the lowest of our mechanisms for each, r²SCAN+rVV10 was off by 0.33 eV on average (98% of their mean size), and too low in each. On the same structures the error was 0.26 eV (77%) in HSE06-D3(BJ), 0.21 eV (62%) in rev-vdW-DF2, 0.19 eV (57%) in RPBE. An apparent activation energy of sticking is only a rough measure of the saddle's energy from the gas. RPBE has no dispersion term, so can put a state that dispersion binds, as it does a large adsorbed molecule, far too high. The methods' agreement is therefore also counted without it."], "members": [{"member": "AsH₃(g) → AsH₂* + H*", "r²SCAN+rVV10": -0.38, "HSE06-D3(BJ)": -0.52, "rev-vdW-DF2": -0.25, "RPBE": 0.18}, {"member": "BH₃(g) → BH₂* + H*", "note": "Its own record lists a doubt. In its lowest product a fragment is also bonded to a further atom of the surface, and other members may have missed such a form.", "r²SCAN+rVV10": -2.04, "HSE06-D3(BJ)": -1.99, "rev-vdW-DF2": -1.82, "RPBE": -1.47}, {"member": "GeH₄(g) → GeH₃* + H*", "r²SCAN+rVV10": -0.07, "HSE06-D3(BJ)": -0.16, "rev-vdW-DF2": 0.01, "RPBE": 0.39}, {"member": "PH₃(g) → PH₂* + H*", "r²SCAN+rVV10": -0.52, "HSE06-D3(BJ)": -0.57, "rev-vdW-DF2": -0.38, "RPBE": 0.04}, {"member": "SiH₂Cl₂(g) → SiHCl₂* + H*", "note": "Its own record lists a doubt.", "r²SCAN+rVV10": -0.21, "HSE06-D3(BJ)": -0.35, "rev-vdW-DF2": -0.12, "RPBE": 0.44}, {"member": "SiH₃CH₃(g) → SiH₂CH₃* + H*", "r²SCAN+rVV10": -0.26, "HSE06-D3(BJ)": -0.34, "rev-vdW-DF2": -0.13, "RPBE": 0.35}, {"member": "SiH₄(g) → SiH₃* + H*", "r²SCAN+rVV10": -0.12, "HSE06-D3(BJ)": -0.19, "rev-vdW-DF2": 0.01, "RPBE": 0.37}, {"member": "Si₂H₆(g) → Si₂H₅* + H*", "r²SCAN+rVV10": -0.45, "HSE06-D3(BJ)": -0.62, "rev-vdW-DF2": -0.32, "RPBE": 0.37}], "agreement": {"margin": 0.03, "all methods but RPBE": {"on_each_member's_sign": {"agree": 6, "disagree": 0, "too_close_to_tell": 2}, "on_each_pair's_order": {"agree": 25, "disagree": 1, "too_close_to_tell": 2}}, "all methods": {"on_each_member's_sign": {"agree": 1, "disagree": 7}, "on_each_pair's_order": {"agree": 18, "disagree": 4, "too_close_to_tell": 6}}, "HSE06-D3(BJ) against r²SCAN+rVV10": {"on_each_member's_sign": {"agree": 8, "disagree": 0}, "on_each_pair's_order": {"agree": 25, "disagree": 1, "too_close_to_tell": 2}, "mean_difference": -0.0862, "mean_absolute_difference_as_percent_of_the_mean_size": 19.5, "mean_absolute_difference_in_changes_between_members_as_percent_of_their_mean_size": 13.3}, "rev-vdW-DF2 against r²SCAN+rVV10": {"on_each_member's_sign": {"agree": 6, "disagree": 0, "too_close_to_tell": 2}, "on_each_pair's_order": {"agree": 26, "disagree": 0, "too_close_to_tell": 2}, "mean_difference": 0.131, "mean_absolute_difference_as_percent_of_the_mean_size": 25.9, "mean_absolute_difference_in_changes_between_members_as_percent_of_their_mean_size": 7.4}, "RPBE against r²SCAN+rVV10": {"on_each_member's_sign": {"agree": 1, "disagree": 7}, "on_each_pair's_order": {"agree": 20, "disagree": 3, "too_close_to_tell": 5}, "mean_difference": 0.59, "mean_absolute_difference_as_percent_of_the_mean_size": 116.5, "mean_absolute_difference_in_changes_between_members_as_percent_of_their_mean_size": 20.9}}}, {"quantity": "the adsorption energy, in eV", "methods_and_checks": ["Plane-wave PAW DFT on slabs in the DFT code, with no zero-point terms. A learned potential proposed the structures, r²SCAN+rVV10 converged them, and any other method is a single point on those. This sort of step missed our check against measurements. Against 3 measured activation energies of hydrides' and HCl's sticking on Si(001) and Ge(001), with zero-point terms added and the lowest of our mechanisms for each, r²SCAN+rVV10 was off by 0.33 eV on average (98% of their mean size), and too low in each. On the same structures the error was 0.26 eV (77%) in HSE06-D3(BJ), 0.21 eV (62%) in rev-vdW-DF2, 0.19 eV (57%) in RPBE. An apparent activation energy of sticking is only a rough measure of the saddle's energy from the gas. RPBE has no dispersion term, so can put a state that dispersion binds, as it does a large adsorbed molecule, far too high. The methods' agreement is therefore also counted without it."], "members": [{"member": "AsH₃(g) → AsH₂* + H*", "r²SCAN+rVV10": -1.02, "HSE06-D3(BJ)": -1.25, "rev-vdW-DF2": -0.85, "RPBE": -0.4}, {"member": "BH₃(g) → BH₂* + H*", "note": "Its own record lists a doubt. In its lowest product a fragment is also bonded to a further atom of the surface, and other members may have missed such a form.", "r²SCAN+rVV10": -2.12, "HSE06-D3(BJ)": -2.07, "rev-vdW-DF2": -1.89, "RPBE": -1.55}, {"member": "GeH₄(g) → GeH₃* + H*", "r²SCAN+rVV10": -0.46, "HSE06-D3(BJ)": -0.57, "rev-vdW-DF2": -0.41, "RPBE": -0.02}, {"member": "PH₃(g) → PH₂* + H*", "r²SCAN+rVV10": -1.3, "HSE06-D3(BJ)": -1.47, "rev-vdW-DF2": -1.14, "RPBE": -0.68}, {"member": "SiH₂Cl₂(g) → SiHCl₂* + H*", "note": "Its own record lists a doubt.", "r²SCAN+rVV10": -0.46, "HSE06-D3(BJ)": -0.65, "rev-vdW-DF2": -0.46, "RPBE": 0.18}, {"member": "SiH₃CH₃(g) → SiH₂CH₃* + H*", "r²SCAN+rVV10": -0.58, "HSE06-D3(BJ)": -0.71, "rev-vdW-DF2": -0.52, "RPBE": -0.03}, {"member": "SiH₄(g) → SiH₃* + H*", "r²SCAN+rVV10": -0.42, "HSE06-D3(BJ)": -0.53, "rev-vdW-DF2": -0.37, "RPBE": 0.02}, {"member": "Si₂H₆(g) → Si₂H₅* + H*", "r²SCAN+rVV10": -0.62, "HSE06-D3(BJ)": -0.84, "rev-vdW-DF2": -0.6, "RPBE": 0.12}], "agreement": {"margin": 0.03, "all methods but RPBE": {"on_each_member's_sign": {"agree": 8, "disagree": 0}, "on_each_pair's_order": {"agree": 27, "disagree": 0, "too_close_to_tell": 1}}, "all methods": {"on_each_member's_sign": {"agree": 3, "disagree": 2, "too_close_to_tell": 3}, "on_each_pair's_order": {"agree": 22, "disagree": 5, "too_close_to_tell": 1}}, "HSE06-D3(BJ) against r²SCAN+rVV10": {"on_each_member's_sign": {"agree": 8, "disagree": 0}, "on_each_pair's_order": {"agree": 27, "disagree": 0, "too_close_to_tell": 1}, "mean_difference": -0.139, "mean_absolute_difference_as_percent_of_the_mean_size": 17.3, "mean_absolute_difference_in_changes_between_members_as_percent_of_their_mean_size": 15.7}, "rev-vdW-DF2 against r²SCAN+rVV10": {"on_each_member's_sign": {"agree": 8, "disagree": 0}, "on_each_pair's_order": {"agree": 27, "disagree": 0, "too_close_to_tell": 1}, "mean_difference": 0.0925, "mean_absolute_difference_as_percent_of_the_mean_size": 10.6, "mean_absolute_difference_in_changes_between_members_as_percent_of_their_mean_size": 15.2}, "RPBE against r²SCAN+rVV10": {"on_each_member's_sign": {"agree": 3, "disagree": 2, "too_close_to_tell": 3}, "on_each_pair's_order": {"agree": 22, "disagree": 4, "too_close_to_tell": 2}, "mean_difference": 0.578, "mean_absolute_difference_as_percent_of_the_mean_size": 66.2, "mean_absolute_difference_in_changes_between_members_as_percent_of_their_mean_size": 18.9}}}, {"quantity": "the reaction energy, in eV", "methods_and_checks": ["Plane-wave PAW DFT on slabs in the DFT code, with no zero-point terms. A learned potential proposed the structures, r²SCAN+rVV10 converged them, and any other method is a single point on those. This sort of step missed our check against measurements. Against 3 measured activation energies of hydrides' and HCl's sticking on Si(001) and Ge(001), with zero-point terms added and the lowest of our mechanisms for each, r²SCAN+rVV10 was off by 0.33 eV on average (98% of their mean size), and too low in each. On the same structures the error was 0.26 eV (77%) in HSE06-D3(BJ), 0.21 eV (62%) in rev-vdW-DF2, 0.19 eV (57%) in RPBE. An apparent activation energy of sticking is only a rough measure of the saddle's energy from the gas. RPBE has no dispersion term, so can put a state that dispersion binds, as it does a large adsorbed molecule, far too high. The methods' agreement is therefore also counted without it."], "members": [{"member": "AsH₃(g) → AsH₂* + H*", "r²SCAN+rVV10": -2.46, "HSE06-D3(BJ)": -2.56, "rev-vdW-DF2": -2.22, "RPBE": -1.77}, {"member": "BH₃(g) → BH₂* + H*", "note": "Its own record lists a doubt. In its lowest product a fragment is also bonded to a further atom of the surface, and other members may have missed such a form.", "r²SCAN+rVV10": -2.5, "HSE06-D3(BJ)": -2.43, "rev-vdW-DF2": -2.25, "RPBE": -1.82}, {"member": "GeH₄(g) → GeH₃* + H*", "r²SCAN+rVV10": -2.35, "HSE06-D3(BJ)": -2.42, "rev-vdW-DF2": -2.12, "RPBE": -1.71}, {"member": "PH₃(g) → PH₂* + H*", "r²SCAN+rVV10": -2.31, "HSE06-D3(BJ)": -2.38, "rev-vdW-DF2": -2.08, "RPBE": -1.65}, {"member": "SiH₂Cl₂(g) → SiHCl₂* + H*", "note": "Its own record lists a doubt. In RPBE another of its products lies lower.", "r²SCAN+rVV10": -2.42, "HSE06-D3(BJ)": -2.59, "rev-vdW-DF2": -2.22, "RPBE": -1.49}, {"member": "SiH₃CH₃(g) → SiH₂CH₃* + H*", "r²SCAN+rVV10": -2.29, "HSE06-D3(BJ)": -2.39, "rev-vdW-DF2": -2.07, "RPBE": -1.56}, {"member": "SiH₄(g) → SiH₃* + H*", "r²SCAN+rVV10": -2.21, "HSE06-D3(BJ)": -2.29, "rev-vdW-DF2": -1.98, "RPBE": -1.59}, {"member": "Si₂H₆(g) → Si₂H₅* + H*", "r²SCAN+rVV10": -2.53, "HSE06-D3(BJ)": -2.71, "rev-vdW-DF2": -2.3, "RPBE": -1.59}], "agreement": {"margin": 0.03, "all methods but RPBE": {"on_each_member's_sign": {"agree": 8, "disagree": 0}, "on_each_pair's_order": {"agree": 21, "disagree": 2, "too_close_to_tell": 5}}, "all methods": {"on_each_member's_sign": {"agree": 8, "disagree": 0}, "on_each_pair's_order": {"agree": 11, "disagree": 10, "too_close_to_tell": 7}}, "HSE06-D3(BJ) against r²SCAN+rVV10": {"on_each_member's_sign": {"agree": 8, "disagree": 0}, "on_each_pair's_order": {"agree": 21, "disagree": 2, "too_close_to_tell": 5}, "mean_difference": -0.0875, "mean_absolute_difference_as_percent_of_the_mean_size": 4.4, "mean_absolute_difference_in_changes_between_members_as_percent_of_their_mean_size": 61.9}, "rev-vdW-DF2 against r²SCAN+rVV10": {"on_each_member's_sign": {"agree": 8, "disagree": 0}, "on_each_pair's_order": {"agree": 23, "disagree": 0, "too_close_to_tell": 5}, "mean_difference": 0.229, "mean_absolute_difference_as_percent_of_the_mean_size": 9.6, "mean_absolute_difference_in_changes_between_members_as_percent_of_their_mean_size": 11.8}, "RPBE against r²SCAN+rVV10": {"on_each_member's_sign": {"agree": 8, "disagree": 0}, "on_each_pair's_order": {"agree": 16, "disagree": 7, "too_close_to_tell": 5}, "mean_difference": 0.736, "mean_absolute_difference_as_percent_of_the_mean_size": 30.9, "mean_absolute_difference_in_changes_between_members_as_percent_of_their_mean_size": 102.6}}}]}